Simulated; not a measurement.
{"formula": "Co3O2F4", "space_group": "P2_1", "property": "magnetic ordering temperature, exchange couplings and magnons", "method": {"name": "r²SCAN+U (U = 2.3 eV on Co) fit to collinear orders' energies, with a classical Monte Carlo", "program": "The DFT code and UppASD 6.0.2", "known_error": "On oxides and fluorides with a U it was mostly too low, and came within a quarter of the measured ordering temperature for 7 of 9 in our first test but only 1 of 11 in a second, where it gave 0.1 to 2 times the measured one, and it was far too high for a ferromagnetic iodide."}, "notes": ["These values belong to the calculated collinear order, which may well not be the real one, and another order would have others.", "The couplings are from the energies of collinear orders, with the relaxed crystal held. 25 runs were made, in cells of up to 36 atoms. The k-meshes have 24 to 48 points.", "The model leaves out anisotropy, which can hold a collinear order against a small gain.", "The Curie–Weiss temperature is much rougher than an ordering temperature, and can have the wrong sign where couplings compete.", "A coupling's neighbours are the number of such pairs that an atom of its first site has, on average.", "With a U the couplings and magnons may still be too strong. Classical spins order too low, which can hide that in the temperature.", "An element's sites are numbered as they come in the structure.", "The remaining notes are on the crystal's structure and ground state.", "In our tests on five chlorides and bromides, the gap in r²SCAN with a U was up to 1.5 eV too narrow. We have tested no fluoride, whose gap may be several eV too narrow.", "r²SCAN+U can choose the wrong magnetic order, or give one to a crystal that really has none."], "caution": "Some of these results are doubtful; see the notes after them.", "structure": {"cell": {"a": 4.604, "b": 4.651, "c": 9.17, "beta": 90.65}, "sites": [["Co", "2a", 0.2044, 0, 0.4245], ["Co", "2a", 0.2615, 0.0402, 0.7549], ["Co", "2a", 0.2775, 0.0751, 0.0804], ["O", "2a", 0.0581, 0.225, 0.5878], ["O", "2a", 0.4397, 0.8827, 0.9046], ["F", "2a", 0.0421, 0.2755, 0.9097], ["F", "2a", 0.0585, 0.2445, 0.2615], ["F", "2a", 0.4526, 0.8663, 0.2614], ["F", "2a", 0.4589, 0.8323, 0.5805]], "relaxed_in": "r²SCAN+U (U = 2.3 eV on Co)", "starting_structure": "a calculated one from the Materials Project"}, "values": {"neel_temperature_K": null, "mean_field_temperature_K": null, "curie_weiss_temperature_K": -718, "model_keeps_the_order": false, "magnon_bandwidth_meV": null, "mean_spins_with_what_they_induce_μB": {"Co1": 4.0, "Co2": 4.0, "Co3": 3.0}, "chief_couplings": [{"pair": "Co2–Co3", "distance_Å": 2.99, "neighbours": 1, "spins": "opposed", "J_meV": -43.9}, {"pair": "Co2–Co3", "distance_Å": 3.38, "neighbours": 1, "spins": "opposed", "J_meV": -59.2}, {"pair": "Co2–Co3", "distance_Å": 3.59, "neighbours": 1, "spins": "opposed", "J_meV": -2.0}, {"pair": "Co2–Co3", "distance_Å": 3.63, "neighbours": 1, "spins": "parallel", "J_meV": -2.5}, {"pair": "Co2–Co3", "distance_Å": 3.84, "neighbours": 1, "spins": "parallel", "J_meV": -5.5}, {"pair": "Co1–Co2", "distance_Å": 3.04, "neighbours": 1, "spins": "parallel", "J_meV": -9.0}, {"pair": "Co1–Co2", "distance_Å": 3.44, "neighbours": 1, "spins": "opposed", "J_meV": -56.3}, {"pair": "Co1–Co2", "distance_Å": 3.66, "neighbours": 1, "spins": "parallel", "J_meV": -5.6}, {"pair": "Co1–Co2", "distance_Å": 3.68, "neighbours": 1, "spins": "opposed", "J_meV": -7.2}, {"pair": "Co1–Co2", "distance_Å": 3.89, "neighbours": 1, "spins": "parallel", "J_meV": -3.5}, {"pair": "Co1–Co3", "distance_Å": 3.2, "neighbours": 1, "spins": "opposed", "J_meV": -2.0}, {"pair": "Co1–Co1", "distance_Å": 3.31, "neighbours": 2, "spins": "opposed", "J_meV": -59.2}, {"pair": "Co1–Co1", "distance_Å": 3.83, "neighbours": 2, "spins": "parallel", "J_meV": -2.9}, {"pair": "Co3–Co3", "distance_Å": 3.44, "neighbours": 2, "spins": "parallel", "J_meV": -9.8}, {"pair": "Co3–Co3", "distance_Å": 3.74, "neighbours": 2, "spins": "opposed", "J_meV": -3.8}]}, "ground_state": {"method": "r²SCAN+U", "program": "dft", "energy_above_hull_meV_per_atom": 93, "magnetic_order": "antiferromagnetic", "kind_of_order_is_decided_in_this_method": false}, "notes_on_the_results": {"notes": ["They are fitted to E = −Σ J e·e over pairs of unit vectors, so a positive J favours parallel spins. There are 16 couplings, out to 4.6 Å, which take in those of longer bonds. Of the couplings, 1 is too small to tell from none, and taken as none. The fit has no separate term for 2 bonds within that reach, the shortest at 4.60 Å, so their couplings are either missing or taken in by others. The fit misses the energies by 0.66 meV per spin, where those energies span 160 meV per spin.", "All of one atom's couplings add up to: Co1 +160, Co2 +143, Co3 +87.3 meV. In such a sum each counts as positive where it favours this order. In the model, parallel spins lie 156 meV per spin above this order, with the structure held.", "Cooled in UppASD, the model ends in another collinear order, 9.4 meV per spin below this order. That gain is 12.6% of the cooled state's energy. In that state the Co1–Co2 pairs at 3.66 Å that are parallel in this order have a mean cosine of −1.00, and the Co2–Co3 pairs at 3.84 Å that are parallel in this order have a mean cosine of −1.00.", "In a classical Monte Carlo (UppASD) the cooled state orders at 327 K, against 635 K in mean field. Since that state isn't the collinear order that was calculated, neither of its temperatures is given as a value.", "With the same couplings, quantum spins that all had one S would have mean-field and Curie–Weiss temperatures (S + 1)/S times as large as these classical ones. But the model's moments differ in size, and if the real spins do too, no such factor holds.", "The remaining notes are on the crystal's structure and ground state.", "Another structure of this formula, one from the Materials Project in space group Pmn2_1, lies 14 meV per atom below the crystal.", "Against the structure on which the magnetic orders were first compared, the lowest one's relaxation strains the crystal by up to 1.7% and shifts atoms by up to 0.11 Å."]}, "run_times": {"this_property": ["r²SCAN+U single point, 21 runs (spin-polarised): from 16 s (18 atoms, 48 k-points) to 78 s (36 atoms, 24 k-points) on 16 vCPUs (AMD EPYC), summing to 11 min.", "r²SCAN+U single point, 4 runs (18 atoms, 48 k-points, spin-polarised): 32 to 54 s each on 4 vCPUs (AMD EPYC), summing to 2.7 min.", "UppASD, classical Heisenberg Monte Carlo temperature scan with the model's ground state (12 spins and 60 couplings per cell, supercells of some thousands of spins): 28 s on 16 vCPUs (AMD EPYC).", "Together these used 3.3 vCPU-hours."]}}